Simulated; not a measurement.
{"formula": "La2Ni12P7", "space_group": "P-6", "property": "orbital make-up of the electronic states", "method": {"name": "r²SCAN, with Löwdin's projections of the states", "program": "our DFT code", "known_error": "In our tests on 61 crystals, our DFT code and VASP agreed within 0.05 eV on a centre and 1 point on a share nine times in ten, but another choice of orbitals often changes a share by 10 to 60% of itself, and typically moves a centre by 0.1 eV, or by 0.3 for an early metal's d and 0.7 for a metal's p."}, "notes": ["Our DFT code projects the states on free atoms' orbitals, made orthogonal by Löwdin's method, and our own script averages over energy, so counts and shares are approximate.", "A shell's centre is the mean energy of the middle 80% of its filled states, over all its element's atoms, and its marks are the means around their 10% and 90% points. Its count includes its share of the bonds, so a formally empty shell has one too.", "Energies are from the Fermi level, and states are counted down to −12 eV, or −17 for La 5d and P 3p. A shell may have gaps between its marks, so its centre is a mean and needn't be a level. Weight in a distant band can pull a mark far out, and the centre too.", "Densities of states are of both spins, and are converged to about 5%, except beside narrow peaks and in dips. Those at the Fermi level are averaged over about 0.1 eV, so beside a steep edge they take in its tail.", "The rest of the states lies in shells that aren't named, such as most elements' outer s, or in no orbital, as between the atoms. Most metals' empty p shells aren't projected on, so their neighbours' counts and shares take in part of that weight.", "The d shell of La is wide enough to take in part of the neighbours' states, so its weight in the filled states and at the Fermi level can be too high.", "The f shell of La is empty in the free atom, so its count is mixed in from other states, and its weight in the filled states and at the Fermi level depends much on the projection."], "values": {"filled_shells": {"La 5d": {"electrons_per_atom": 2.6, "centre_eV": null, "lower_mark_eV": null, "upper_mark_eV": -0.5}, "La 4f": {"electrons_per_atom": 0.2, "centre_eV": -2.5, "lower_mark_eV": -5.8, "upper_mark_eV": -0.5}, "Ni 3d": {"electrons_per_atom": 8.9, "centre_eV": -2.3, "lower_mark_eV": -4.4, "upper_mark_eV": -0.8}, "P 3p": {"electrons_per_atom": 3.8, "centre_eV": -5.08, "lower_mark_eV": -7.1, "upper_mark_eV": -1.7}}, "states_at_the_fermi_level_per_eV_per_atom": 0.44, "mean_states_per_eV_per_atom_in_ranges_from_the_fermi_level": {"−1.5 to 0 eV": 0.89, "−0.3 to 0 eV": 0.73, "0 to 0.3 eV": 0.37, "0 to 1.5 eV": 0.42}, "shares_at_the_fermi_level_percent": {"Ni 3d": 65, "P 3p": 19, "La 5d": 8, "La 4f": 1, "the rest": 7}, "states_at_the_fermi_level_per_eV_per_atom_of_its_element": {"La 5d": 0.38, "La 4f": 0.05, "Ni 3d": 0.5, "P 3p": 0.26}}, "structure": {"cell": {"a": 9.079, "c": 3.773}, "sites": [["La", "1a", 0, 0, 0], ["La", "1d", "1/3", "2/3", 0.5], ["Ni", "3j", 0.0965, 0.3936, 0], ["Ni", "3j", 0.3968, 0.2094, 0], ["Ni", "3k", 0.0428, 0.7579, 0.5], ["Ni", "3k", 0.5544, 0.129, 0.5], ["P", "1e", "2/3", "1/3", 0], ["P", "3j", 0.0676, 0.6333, 0], ["P", "3k", 0.2729, 0.0361, 0.5]], "relaxed_in": "r²SCAN", "starting_structure": "a calculated one from the Alexandria database"}, "ground_state": {"method": "r²SCAN", "program": "our DFT code", "energy_above_hull_meV_per_atom": 60, "magnetic_order": "none"}, "notes_on_the_results": {"notes": ["Part of La 5d lies far down, among the s bands, which pull its lower mark down to −10.2 eV, and can pull its centre too, which comes out at −3.60 eV, so neither is given as a value.", "Within 1.5 eV of the Fermi level the density of states, per eV and atom and averaged over about 0.1 eV, is highest (1.63) at the lower end of that range. Within 1.5 eV of the Fermi level it is lowest (0.33) at the upper end of that range."]}, "run_times": {"this_property": ["Our DFT code, r²SCAN single point with density of states (21 atoms, 250 k-points, 1,377-point k-mesh for the density of states): 2.8 min on 16 vCPUs (Intel Xeon)."]}}